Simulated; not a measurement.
{"formula": "VRu2Ir", "space_group": "P1", "property": "band gap", "method": {"name": "HSE06, without phonons or spin–orbit coupling", "program": "dft", "known_error": "In our tests HSE06 closed several narrow gaps, of up to 0.3 eV, and an optical one of 0.75 eV. A zero can also be false where the real crystal has a lower symmetry."}, "structure": {"cell": {"a": 4.647, "b": 5.075, "c": 5.089, "alpha": 64.71, "beta": 89.89, "gamma": 89.85}, "sites": [["V", "1a", 0, 0, 0], ["V", "1a", 0.3463, 0.2647, 0.2656], ["Ru", "1a", 0.0117, 0.5094, 0.5032], ["Ru", "1a", 0.4985, 0.7584, 0.2608], ["Ru", "1a", 0.8539, 0.0089, 0.5052], ["Ru", "1a", 0.8545, 0.5055, 0.008], ["Ir", "1a", 0.3413, 0.7587, 0.7602], ["Ir", "1a", 0.4987, 0.2569, 0.7635]], "relaxed_in": "r²SCAN", "starting_structure": "a calculated one from the Alexandria database"}, "values": {"band_gap_eV": 0.0, "band_gap_with_spin_orbit_eV": null}, "ground_state": {"method": "r²SCAN", "program": "dft", "energy_above_hull_meV_per_atom": 31, "band_gap_eV": 0.0, "band_gap_with_spin_orbit_eV": 0.0, "magnetic_order": "none"}, "notes_on_the_results": {"notes": ["HSE06 with spin–orbit coupling wasn't run, since so plain a metal would have no gap with it either.", "The remaining notes are on the crystal's structure and ground state.", "Another structure of this formula, one from OQMD in space group P1 too but with its atoms arranged differently, lies 25 meV per atom below the crystal."]}, "run_times": {"this_property": ["HSE06 single point with band energies (8 atoms, 160 k-points, bands at 13 k-points): 81 s on 16 vCPUs (Intel Xeon)."]}}